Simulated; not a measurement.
{"formula": "Ba5Sr3", "space_group": "Cmmm", "property": "magnetic moments under pressure", "method": {"name": "r²SCAN, from cells of slightly less and more volume with the shape and atoms relaxed, at 0 K", "program": "dft", "known_error": "In our tests of r²SCAN on three strongly magnetic metals, the net moment's fall with pressure was within 12% of the measured one in two of them, but three times too small in YFe₂, and in 29 crystals whose d ln m/d ln V was 1 or more, another meta-GGA found no magnetic order in half, and typically differed by a factor of two in the rest."}, "caution": "Some of these results are doubtful; see the notes after them.", "values": {"log_moment_slope_with_log_volume": null, "hydrostatic_bulk_modulus_GPa": 10.0}, "structure": {"cell": {"a": 10.133, "b": 14.148, "c": 7.075}, "sites": [["Ba", "2a", 0, 0, 0], ["Ba", "4e", 0.25, 0.25, 0], ["Ba", "4h", 0.2543, 0, 0.5], ["Sr", "2b", 0.5, 0, 0], ["Sr", "4j", 0, 0.2496, 0.5]], "relaxed_in": "r²SCAN", "starting_structure": "a calculated one from the Alexandria database"}, "ground_state": {"method": "r²SCAN", "program": "dft", "energy_above_hull_meV_per_atom": 0, "magnetic_order": "ferromagnetic", "kind_of_order_is_decided_in_this_method": false}, "notes_on_the_results": {"notes": ["Those differ slightly, which adds to the error of any difference between the runs, and can by itself fail a check.", "With 2% less and more volume (steps of 0.02 in ln V), and the shape and atoms relaxed, in the same magnetic order, the pressure changes by +0.21 and −0.19 GPa, which is a bulk modulus of 10.0 GPa. Each 1% of volume changes a by 0.26%, b by 0.38% and c by 0.36%.", "The integral of the spin density's size, which is 0.55 μB per atom, changes by −0.06% when squeezed and by +0.04% when stretched, but some spins turn over, so no slope is given.", "Its elastic constants didn't settle whether the structure is mechanically stable, and these results are for it with its symmetry kept.", "The remaining notes are on the crystal's structure and ground state.", "The magnetic order is undecided, since a rougher run with opposed spins, which are slight within the atomic spheres, ended near or below parallel spins and wasn't followed up. DFT often gives a metal weak moments that the real one lacks, so this one's may not be real."]}, "run_times": {"this_property": ["r²SCAN relaxation in a fixed cell, 8 runs (8 atoms, 192 k-points, spin-polarised): from 34 s (2 steps) to 4.5 min (4 steps) on 16 vCPUs, summing to 15 min.", "r²SCAN relaxation in a fixed cell, 2 runs (8 atoms, 192 k-points, spin-polarised, 1 step): 6.0 to 8.6 min each on 16 vCPUs (Intel Xeon).", "Together these used 8.0 vCPU-hours."]}}